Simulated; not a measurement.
{"formula": "FeNi9Cu2", "space_group": "P4/mmm", "property": "orbital make-up of the electronic states", "method": {"name": "r²SCAN, with Löwdin's projections of the states", "program": "our DFT code", "known_error": "In our tests on 61 crystals, our DFT code and VASP agreed within 0.05 eV on a centre and 1 point on a share nine times in ten, but another choice of orbitals often changes a share by 10 to 60% of itself, and typically moves a centre by 0.1 eV, or by 0.3 for an early metal's d and 0.7 for a metal's p."}, "notes": ["Our DFT code projects the states on free atoms' orbitals, made orthogonal by Löwdin's method, and our own script averages over energy, so counts and shares are approximate.", "A shell's centre is the mean energy of the middle 80% of its filled states, over all its element's atoms, and its marks are the means around their 10% and 90% points. Its count includes its share of the bonds, so a formally empty shell has one too.", "Energies are from the Fermi level, and states are counted down to −12 eV. A shell may have gaps between its marks, so its centre is a mean and needn't be a level. Weight in a distant band can pull a mark far out, and the centre too.", "Densities of states are of both spins, and are converged to about 5%, except beside narrow peaks and in dips. Those at the Fermi level are averaged over about 0.1 eV, so beside a steep edge they take in its tail.", "The rest of the states lies in shells that aren't named, such as most elements' outer s, or in no orbital, as between the atoms. Most metals' empty p shells aren't projected on, so their neighbours' counts and shares take in part of that weight.", "The remaining notes are on the crystal's structure and ground state.", "r²SCAN puts the magnetic metals Cr, Fe and Co too low in energy beside many of their compounds, so one that has been made can seem unstable, most of all where that element is among its competing phases.", "r²SCAN can give a metal moments that are too large, or that the real one lacks, and can choose the wrong order."], "structure": {"cell": {"a": 3.506, "c": 10.489}, "sites": [["Fe", "1a", 0, 0, 0], ["Ni", "1c", 0.5, 0.5, 0], ["Ni", "2e", 0, 0.5, 0.5], ["Ni", "2h", 0.5, 0.5, 0.333], ["Ni", "4i", 0, 0.5, 0.1658], ["Cu", "2g", 0, 0, 0.3342]], "relaxed_in": "r²SCAN", "starting_structure": "a calculated one from the Alexandria database"}, "values": {"filled_shells": {"Fe 3d": {"electrons_per_atom": 6.6, "centre_eV": -3.65, "lower_mark_eV": -5.4, "upper_mark_eV": -1.3}, "Ni 3d": {"electrons_per_atom": 8.8, "centre_eV": -2.15, "lower_mark_eV": -4.2, "upper_mark_eV": -0.7}, "Cu 3d": {"electrons_per_atom": 9.7, "centre_eV": -3.12, "lower_mark_eV": -4.5, "upper_mark_eV": -1.3}}, "states_at_the_fermi_level_per_eV_per_atom": 0.7, "mean_states_per_eV_per_atom_in_ranges_from_the_fermi_level": {"−1.5 to 0 eV": 1.83, "−0.3 to 0 eV": 0.86, "0 to 0.3 eV": 0.81, "0 to 1.5 eV": 0.66}, "shares_at_the_fermi_level_percent": {"Ni 3d": 74, "Cu 3d": 6, "Fe 3d": 4, "the rest": 16}, "states_at_the_fermi_level_per_eV_per_atom_of_its_element": {"Fe 3d": 0.35, "Ni 3d": 0.7, "Cu 3d": 0.25}}, "ground_state": {"method": "r²SCAN", "program": "our DFT code", "energy_above_hull_meV_per_atom": 36, "magnetic_order": "ferromagnetic"}, "notes_on_the_results": {"notes": ["Within 1.5 eV of the Fermi level the density of states, per eV and atom and averaged over about 0.1 eV, is highest (2.73) at −1.25 eV. Within 1.5 eV of the Fermi level it is lowest (0.41) at the upper end of that range."]}, "run_times": {"this_property": ["Our DFT code, r²SCAN single point with density of states (12 atoms, 400 k-points, 2,527-point k-mesh for the density of states, spin-polarised): 66 s on 16 vCPUs (AMD EPYC)."]}}